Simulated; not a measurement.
{"formula": "LiBa3N", "space_group": "P6_3/mmc", "property": "a calculation that gave no result", "of": {"calculation": "the spins' linear response", "settings": {"transition": "Curie", "functional": "r2SCAN"}}, "method": {"name": "the spins' linear response, for the crystal as relaxed in r²SCAN+rVV10", "program": "dft"}, "caution": "The crystal's structure or ground state is in some doubt; see the notes after the results.", "structure": {"cell": {"a": 8.215, "c": 6.851}, "sites": [["Li", "2c", "1/3", "2/3", 0.25], ["Ba", "6h", 0.8531, 0.7062, 0.25], ["N", "2a", 0, 0, 0]], "relaxed_in": "r²SCAN+rVV10", "starting_structure": "a calculated one from the Materials Project"}, "ground_state": {"method": "r²SCAN+rVV10", "program": "dft", "energy_above_hull_meV_per_atom": 0, "magnetic_order": "ferromagnetic", "kind_of_order_is_decided_in_this_method": false}, "notes_on_the_results": {"notes": ["The calculation in r²SCAN gave no ordering temperature. The response couldn't be completed, as happens where a moment dies on the finer mesh or the state is unstable, so there are no values.", "The remaining notes are on the crystal's structure and ground state.", "The magnetic order is undecided, since a rougher run with opposed spins, which are slight within the atomic spheres, ended near or below parallel spins and wasn't followed up. DFT often gives a metal weak moments that the real one lacks, so this one's may not be real."]}, "run_times": {"this_calculation": ["r²SCAN single point (10 atoms, 4×4×4 k-mesh, spin-polarised, light settings): 22 s on 4 vCPUs (AMD EPYC).", "r²SCAN single point with exchange couplings, stopped by an error (10 atoms, 288 k-points, spin-polarised): 68 s on 16 vCPUs (AMD EPYC).", "Together these used 20 vCPU-minutes."]}}